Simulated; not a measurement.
{"property": "capture of carriers at a defect's level", "host": "4H-SiC", "formula": "SiC", "space_group": "P6_3mc", "defect": "B on a site of C next to a vacancy of C", "symbol": "B_C–v_C", "level": "(+1/0)", "lies_on": "the quasi-cubic site of C and the quasi-cubic site of C", "series": ["Capture at the levels of B_C–v_C in 4H-SiC", "Capture at the (+1/0) level of B_C in 4H-SiC, alone and with a neighbouring defect", "Capture at the (+1/0) level of v_C in 4H-SiC, alone and with a neighbouring defect"], "method": "Every value is calculated by DFT, and not measured, in our plane-wave PAW DFT code. Each is under its method's name: the screened hybrid HSE06; DD-r²SCAN, which is r²SCAN with a share of 1/ε∞ = 0.151 of unscreened exact exchange; the middle-range hybrid HISS; or plain r²SCAN, whose gap is too narrow. The cell has 160 sites, on r²SCAN's lattice, with a shifted 2×2×2 k-mesh and smooth cutoffs centred on 390 eV (HSE06, DD-r²SCAN, HISS and r²SCAN). Each charge's start came from a search of many sites, shapes and spins in r²SCAN and HSE06, on an earlier build. HSE06 relaxed those starts. To find two states that a downhill path joins, one charge's structure is then given the other charge and relaxed. Each method relaxed both states at those spins, and followed each along the line through the minima, with closed shells kept unpolarised. Lower electronic states were searched for at both minima's structures, and not at the other points. The points take a looser SCF tolerance than the default, which moved a test's energy by under 0.2 meV. Where the carrier leaves its orbital on the defect, the difference of the two curves is extended as a straight line. Levels have Kumagai and Oba's correction (Phys. Rev. B 89, 195205), and count from that method's own band edges. The ions beyond the cell are added, as a second vibration that a point charge displaces, to the relaxation energies, Huang–Rhys factors, light, barriers and cross-sections. Cross-sections follow Alkauskas, Yan and Van de Walle (Phys. Rev. B 90, 075202), on each method's anharmonic curves. All take HSE06's electron–phonon coupling with the bands within 26 meV of the edge, uncorrected for the cell's charge, and a point charge's Sommerfeld factor at HSE06's harmonic mean mass. That analysis is by our own code. There is no spin–orbit coupling, dispersion term, vibrational entropy or narrowing of the gap by vibrations.", "lab_check": {"result": "This kind missed most of the marks that were set before it was compared with measurements. Only its levels passed. The figures are HSE06's, mostly for Si, Ge and GaN, and no gate oxide or silicon nitride was checked.", "levels": "Passed in HSE06 and DD-r²SCAN, and missed in the other two. 55 of 57 were found, and missed by 0.13 eV on average (10% of the gap), and by up to 0.67. DD-r²SCAN's missed by 0.13, HISS's by 0.18 and r²SCAN's by 0.28. Differences within a host missed by 0.14 eV, which is 90% of their mean size, though those over 0.2 eV had the right sign in 93% of pairs. The only three in oxides (Ga₂O₃ and ZnO) were all about 0.4 eV too shallow (34 to 71% of their depth). HSE06's gaps of GaN and AlN are 8% too narrow, and the other hybrids' 5 to 16% too wide. Oxides' gaps may be further off.", "relaxation_energies": "Missed. 20 were too large by 0.17 eV on average (53% of the measured mean), as an offset and not a factor, and the other hybrids' were larger still. In GaN about 0.07 eV of that comes from how the measured ones are defined. Changes within a host were good to 28%, and those over 0.1 eV had the right sign in 96% of pairs. Ten phonon energies were 37% too low, largely as they leave out the ions beyond the cell.", "light": "Missed. All 16 energies were too low, by 0.45 eV on average (17%; DD-r²SCAN's missed by 12% and HISS's by 11%) and by up to 1.3 in ZnO, though changes over 0.2 eV within a host all had the right sign. Ten widths in GaN were within 11% on average, but their order was unreliable.", "cross_sections": "Missed badly. 30 of 44 got a value. The 16 that release under three times their relaxation energy were off by a median factor of 10, and by up to 10⁵. The other 14 were off by a median factor of about 6,000, and by up to 10¹⁰ or more, nearly all too low, as were all 7 at attractive centres.", "barriers": "Missed. The cross-sections' own had a value for only 11, which missed by 0.02 eV on average, or as much as their size. Of the 16 classical barriers on the curves, 8 were under 0.1 eV, and the rest were 0.12 to 2.3 eV. So a high barrier or a small cross-section here doesn't show that the real capture is slow."}, "known_error": "A random sample, of 69 levels of 25 defects, was repeated in HSE06 in a cell about twice as large, at one k-point. In gaps over 2 eV the levels moved by 0.3% of the gap on average, the relaxation energies by 1.5% of their mean and the barriers by 5% of theirs. In narrower gaps those were 1.3%, 7% and 27%, the last mostly in a few cases. Cross-sections typically moved under twofold, but at worst by over 10⁵ (in Ge). By the later, fuller set of those repeats, about one in nine distances between the minima, and one in seven Huang–Rhys factors, moved by 10% or more. Searching 26 crossings in all coordinates changed their barriers by about 20% of their mean, and lowered 5 by over 0.1 eV. In a small cell, VASP's HSE06 repeated 172 sums of the two relaxation energies to 0.3% of their mean in the wider gaps, and to 0.5% in the narrower. In one more it ended in another electronic state, and was 55% higher. A barrier that rests on an extended curve is rough. Searching 61 defects again, with three times the random moves, found a lower state at 7 of their 183 stable charges (4%).", "definitions": "Q is the mass-weighted distance along the straight line from the higher charge's minimum (x = 0) to the lower's (x = 1). A charge's relaxation energy is its energy at the other's structure above its own minimum. Its phonon energy is from the cell's curvature along Q about that minimum, and its Huang–Rhys factor counts the phonons in its relaxation. A barrier on the curves is the least classical energy at which the two states meet, with the carrier at its band's edge. Tunnelling or a crossing off the line can make a real activation energy far lower, and a repulsive centre's field adds to it. Marcus's is (released − λ)²/4λ, for the mean relaxation energy λ, where the two are within twofold. A capture is inverted if it releases more than the final charge's relaxation energy. Light's energies are vertical ones, between the level and that band's edge. They're given where they lie in the gap and both charges keep the carrier on the defect, and don't show that it glows. A width is at half height, for a Gaussian. It takes one vibration along the line for all those in the cell, and so is narrower than they would give wherever soft and stiff ones both take part. A cross-section is for direct capture by many phonons alone, into one final structure, and is the coefficient over √(3kT/m), with the density-of-states mass. It leaves out capture through excited or hydrogen-like states, other vibrations, Auger capture and light, so a real one can be far larger. The carrier is taken to be in its band, though many oxides trap holes by themselves. A host's atom between the sites, with an empty site beside it, has sometimes just swung aside by about 1 Å, with its bonds whole. A small v is a vacancy.", "notes_with_values_in_HSE06_unless_they_name_another_method": ["Some of these results are doubtful; see the notes after them."], "band_gap_eV": {"HSE06": 3.14, "DD-r²SCAN": 3.5, "HISS": 3.68, "r²SCAN": 2.61}, "level_above_valence_band_eV": {"HSE06": 1.95, "DD-r²SCAN": 2.04, "HISS": 2.31, "r²SCAN": 1.51}, "distance_between_the_minima_u½Å": {"HSE06": 1.8, "DD-r²SCAN": 1.75, "HISS": 1.84, "r²SCAN": 1.69}, "longest_move_of_an_atom_Å": {"HSE06": 0.17, "DD-r²SCAN": 0.16, "HISS": 0.18, "r²SCAN": 0.15}, "part_of_each_relaxation_energy_from_ions_beyond_the_cell_eV": 0.09, "states": [{"charge": 1, "net_spin_μB": 0, "structure_in_HSE06": "One B lies on a 4-fold site of C, with 4 Si at 1.87 to 1.96 Å. A 4-fold site of C is empty, 3.04 Å from the B.", "relaxation_energy_eV": {"HSE06": 0.66, "DD-r²SCAN": 0.65, "HISS": 0.73, "r²SCAN": 0.58}, "phonon_energy_meV": {"HSE06": 39, "DD-r²SCAN": 40, "HISS": 40, "r²SCAN": 39}, "Huang_Rhys_factor": {"HSE06": 15.0, "DD-r²SCAN": 15.0, "HISS": 17.0, "r²SCAN": 13.0}}, {"charge": 0, "net_spin_μB": 1, "structure_in_HSE06": "One B lies on a 4-fold site of C, with 4 Si at 1.92 to 1.96 Å. A 4-fold site of C is empty, 2.97 Å from the B.", "relaxation_energy_eV": {"HSE06": 0.58, "DD-r²SCAN": 0.59, "HISS": 0.62, "r²SCAN": 0.54}, "phonon_energy_meV": {"HSE06": 37, "DD-r²SCAN": 38, "HISS": 39, "r²SCAN": 38}, "Huang_Rhys_factor": {"HSE06": 14.0, "DD-r²SCAN": 14.0, "HISS": 14.0, "r²SCAN": 13.0}}], "electron_capture": {"reaction": "B_C–v_C(+1) + e⁻ → B_C–v_C(0)", "centre": "attractive", "energy_released_eV": {"HSE06": 1.19, "DD-r²SCAN": 1.46, "HISS": 1.37, "r²SCAN": 1.1}, "barrier_rests_on_an_extended_curve_in": "HSE06, DD-r²SCAN, HISS and r²SCAN", "barrier_on_the_curves_eV": {"HSE06": "0.2 to 0.3, by where the extension begins", "HISS": "0.2 to 0.4, by where the extension begins"}, "Marcus's_barrier_eV": {"HSE06": 0.13, "DD-r²SCAN": 0.29, "HISS": 0.18, "r²SCAN": 0.13}, "emitted_light_eV": {"HSE06": 0.61, "DD-r²SCAN": 0.87, "HISS": 0.75, "r²SCAN": 0.56}, "its_width_at_0_K_eV": {"HSE06": 0.34, "DD-r²SCAN": 0.35, "r²SCAN": 0.36}, "absorbed_light_that_frees_the_carrier_eV": {"HSE06": 1.85, "DD-r²SCAN": 2.11, "HISS": 2.1, "r²SCAN": 1.68}, "doubts_on_the_cross_section": "An attractive centre often captures much faster through its hydrogen-like states.", "direct_multiphonon_cross_section_at_300_K_cm²": {"DD-r²SCAN": 9.5e-18, "r²SCAN": 8.4e-16}, "in_HSE06": {"coupling_eV_per_u½Å": 0.024, "coupling_taken_at": "B_C–v_C(0)", "Sommerfeld_factor_at_300_K": 9.5}}, "hole_capture": {"reaction": "B_C–v_C(0) + h⁺ → B_C–v_C(+1)", "centre": "neutral", "energy_released_eV": {"HSE06": 1.95, "DD-r²SCAN": 2.04, "HISS": 2.31, "r²SCAN": 1.51}, "Marcus's_barrier_eV": {"HSE06": 0.72, "DD-r²SCAN": 0.83, "HISS": 0.99, "r²SCAN": 0.4}, "emitted_light_eV": {"HSE06": 1.29, "DD-r²SCAN": 1.4, "HISS": 1.58, "r²SCAN": 0.93}, "its_width_at_0_K_eV": {"HSE06": 0.42, "DD-r²SCAN": 0.42, "HISS": 0.45, "r²SCAN": 0.4}, "absorbed_light_that_frees_the_carrier_eV": {"HSE06": 2.53, "DD-r²SCAN": 2.63, "HISS": 2.93, "r²SCAN": 2.05}, "direct_multiphonon_cross_section_at_300_K_cm²": {"HSE06": 1.9e-20, "DD-r²SCAN": 2.7e-21, "HISS": 5.3e-22, "r²SCAN": 2.1e-18}, "its_range_among_the_hybrids_in_decades": 1.6, "in_HSE06": {"coupling_eV_per_u½Å": 0.07, "coupling_taken_at": "B_C–v_C(0)", "Sommerfeld_factor_at_300_K": 1.0, "coefficient_at_300_K_cm³_per_s": 1.8e-13, "cross_section_cm²": {"150 K": 4.5e-21, "450 K": 9.6e-20}, "its_activation_energy_near_300_K_eV": 0.09}}, "agreement_between_methods": {"the_level_lies": {"in the gap's upper half": "HSE06, DD-r²SCAN, HISS and r²SCAN"}, "the_lower_barrier_on_the_curves_is": {"the electron's": "DD-r²SCAN and r²SCAN"}, "the_electron's_capture_is": {"inverted": "HSE06, DD-r²SCAN, HISS and r²SCAN"}, "the_hole's_capture_is": {"inverted": "HSE06, DD-r²SCAN, HISS and r²SCAN"}, "range_of_λ_among_the_hybrids_as_percent_of_its_mean": 9}, "atoms_in_HSE06": {"orbital_that_takes_the_carrier": "By Löwdin's projections at x = 0.5 and one k-point, which can make like atoms differ, it has 18% on Si4 (mostly p), 18% on Si7 (mostly p), 13% on Si6 (mostly p) and 10% on Si1 (mostly p), and 5% on the half of the atoms that is furthest from the defect.", "bonds_and_near_distances_that_change_most_Å_from_+1_to_0": ["Si7–Si6 3.303 → 3.006", "Si4–Si1 3.234 → 2.973", "Si7–Si1 3.375 → 3.226", "C4–Si7 1.840 → 1.906", "Si6–C5 1.859 → 1.922", "Si4–C2 1.862 → 1.917", "Si1–B1 1.873 → 1.925", "Si9–C3 1.905 → 1.877", "C1–Si8 1.913 → 1.887"], "shortest_distances_between_a_vacancy's_neighbours_Å": ["Si–Si 3.23 → 2.97 (3.08 in the perfect crystal)", "Si–Si 3.30 → 3.01 (3.08 in the perfect crystal)", "Si–Si 3.20 → 3.16 (3.08 in the perfect crystal)", "Si–Si 3.27 → 3.20 (3.08 in the perfect crystal)", "Si–Si 3.31 → 3.19 (3.08 in the perfect crystal)", "Si–Si 3.38 → 3.23 (3.08 in the perfect crystal)"], "columns": "atom | place at x = 0, in Å from the defect's middle | move to x = 1, in Å | moments at x = 0 and 1, in μB | Bader charges likewise", "nearest_atoms": ["B1 | 0.77 1.31 -0.01 | -0.06 -0.05 0.01 | 0.00 0.00 | -2.76 -2.70", "Si1 | -0.81 0.61 0.72 | -0.08 -0.14 0.01 | 0.00 0.12 | 2.25 2.09", "Si2 | 2.35 0.46 0.67 | -0.01 -0.01 -0.01 | 0.00 0.00 | 2.72 2.71", "Si3 | 0.76 1.37 -1.92 | 0.00 -0.02 0.01 | 0.00 0.00 | 2.74 2.72", "Si4 | -2.35 -2.23 0.66 | 0.01 0.11 0.04 | 0.00 0.15 | 2.21 2.10", "Si5 | 0.75 3.15 0.66 | -0.02 -0.04 0.00 | 0.00 0.00 | 2.69 2.66", "Si6 | 0.85 -2.25 0.67 | -0.04 0.04 -0.12 | 0.00 0.12 | 2.35 2.21", "Si7 | -0.76 -1.31 -2.05 | 0.10 -0.04 0.13 | 0.00 0.15 | 2.48 2.25", "C1 | -3.83 -1.30 0.00 | -0.04 0.01 0.01 | 0.00 0.03 | -2.83 -2.85", "C2 | -2.29 -3.97 0.00 | 0.01 0.06 0.01 | 0.00 0.00 | -2.84 -2.81", "C3 | 0.77 -0.43 -2.52 | 0.03 0.00 -0.03 | 0.00 0.03 | -2.84 -2.85", "C4 | -2.31 -0.42 -2.49 | 0.05 -0.03 0.04 | 0.00 0.00 | -2.83 -2.80", "C5 | 0.76 -2.19 2.53 | -0.02 0.01 -0.06 | 0.00 0.00 | -2.83 -2.79", "Si8 | -5.39 -2.21 0.64 | -0.01 0.01 0.00 | 0.00 0.01 | 2.84 2.85", "Si9 | 0.77 -0.42 -4.43 | 0.01 0.00 0.00 | 0.00 0.01 | 2.85 2.86"]}, "curves_in_HSE06": {"columns": "x | Q in u½Å | the cell's energy in eV above its own minimum, of B_C–v_C(+1) | of B_C–v_C(0). Brackets mark a point that the curve leaves out, as one charge's electrons are changing their state there or before it, and a dash one that wasn't obtained.", "points": ["-2.08 | -3.75 | 2.601 | –", "-1.53 | -2.76 | 1.401 | –", "-1.01 | -1.81 | 0.602 | –", "-0.49 | -0.88 | 0.142 | (0.792)", "0.00 | 0.00 | 0.000 | 0.491", "0.25 | 0.45 | 0.036 | 0.289", "0.50 | 0.90 | 0.145 | 0.131", "0.75 | 1.35 | 0.322 | 0.033", "1.00 | 1.80 | 0.567 | 0.000", "1.52 | 2.73 | 1.259 | 0.146", "2.04 | 3.68 | 2.169 | 0.603", "2.58 | 4.66 | (3.234) | 1.387", "3.19 | 5.74 | (4.606) | 2.596"]}, "host_crystal": {"primitive_cell_Å": ["3.0779 0.0000 0.0000", "-1.5390 2.6655 0.0000", "0.0000 0.0000 10.0772"], "supercell_matrix": [[0, 4, 0], [2, -1, -1], [-5, -2, 0]], "nearest_image_Å": 12.3, "means_over_directions_in_r²SCAN": {"optical_permittivity": 6.64, "static_permittivity": 10.0, "mean_longitudinal_optical_phonon_meV": 121}, "masses_of_one_band_and_valley_in_HSE06": {"electron": {"density_of_states": 0.35, "harmonic_mean": 0.34}, "hole": {"density_of_states": 1.6, "harmonic_mean": 0.68}}}, "notes_on_the_results": {"notes_with_values_in_HSE06_unless_they_name_another_method": ["In HISS the range of the electron's barrier includes an extension from a point at which two orbitals seem to mix, which tends to be too high.", "In HISS the carrier changes its orbital on the defect between the minima. The curves keep to one orbital, so barriers beyond that change are less sure."]}, "run_times": ["HSE06 relaxation and search for lower electronic states in our DFT code, 3 runs (159 atoms): 19 to 23 s each on one H100.", "HSE06 in our DFT code: both charges' relaxations, the points of both curves, and the searches for lower electronic states (159 atoms): 151 s on one H100.", "HSE06 relaxation of the perfect supercell, and band edges in the primitive cell, in our DFT code (160 atoms): 12 s on one H200.", "HSE06 electron–phonon couplings with the band edges in our DFT code (159 atoms): 64 s on one H100.", "DD-r²SCAN in our DFT code: both charges' relaxations, the points of both curves, and the searches for lower electronic states (159 atoms): 223 s on one H100.", "DD-r²SCAN relaxation of the perfect supercell, and band edges in the primitive cell, in our DFT code (160 atoms): 15 s on one H100.", "HISS in our DFT code: both charges' relaxations, the points of both curves, and the searches for lower electronic states (159 atoms): 285 s on one H100.", "HISS relaxation of the perfect supercell, and band edges in the primitive cell, in our DFT code (160 atoms): 33 s on one H200.", "r²SCAN in our DFT code: both charges' relaxations, the points of both curves, and the searches for lower electronic states (159 atoms): 743 s on 32 vCPUs (AMD EPYC 9755).", "r²SCAN relaxation of the perfect supercell, and band edges in the primitive cell, in our DFT code (160 atoms): 17 s on 32 vCPUs (AMD EPYC)."]}